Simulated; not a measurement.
{"formula": "Ti2(SO4)3", "space_group": "P-1", "property": "band gap and magnetic moments under pressure", "method": {"name": "r²SCAN+U (U = 1.4 eV on Ti), from cells of slightly less and more volume with the shape and atoms relaxed, at 0 K", "program": "dft", "known_error": "In our tests of r²SCAN on nine mostly stiff crystals without moments, the gap's dE/d ln V was on average 1.0 eV from the measured one and its dE/dP 7 meV per GPa, though a soft crystal's error per GPa can be many times that, and those tests say nothing of a magnet's slopes."}, "notes": ["The remaining notes are on the crystal's structure and ground state.", "r²SCAN+U can choose the wrong magnetic order, or give one to a crystal that really has none.", "A U can give moments to a compound with one d electron that really has none, as it does the metal SrVO₃, and VO₂, whose ions really pair.", "With a U, an order of the d orbitals can distort a crystal far more than it really does."], "caution": "Some of these results are doubtful; see the notes after them.", "structure": {"cell": {"a": 8.4, "b": 8.406, "c": 8.924, "alpha": 62.94, "beta": 62.1, "gamma": 60.76}, "sites": [["Ti", "2i", 0.1438, 0.1425, 0.068], ["Ti", "2i", 0.3526, 0.3543, 0.4474], ["S", "2i", 0.0325, 0.4677, 0.2471], ["S", "2i", 0.2524, 0.9631, 0.7497], ["S", "2i", 0.4512, 0.7551, 0.2557], ["O", "2i", 0.02, 0.62, 0.0794], ["O", "2i", 0.1136, 0.2809, 0.2156], ["O", "2i", 0.1171, 0.893, 0.762], ["O", "2i", 0.1598, 0.4769, 0.3101], ["O", "2i", 0.1601, 0.5143, 0.6202], ["O", "2i", 0.2042, 0.9848, 0.9234], ["O", "2i", 0.2339, 0.1514, 0.6142], ["O", "2i", 0.2622, 0.8891, 0.2363], ["O", "2i", 0.3949, 0.2007, 0.907], ["O", "2i", 0.4511, 0.83, 0.7054], ["O", "2i", 0.465, 0.7685, 0.4083], ["O", "2i", 0.4657, 0.5593, 0.2892]], "relaxed_in": "r²SCAN+U (U = 1.4 eV on Ti)", "starting_structure": "a calculated one from the Materials Project"}, "values": {"gap_slope_with_pressure_meV_per_GPa": null, "gap_slope_with_log_volume_eV": null, "least_direct_gap_slope_with_log_volume_eV": -1.01, "log_moment_slope_with_log_volume": 0.11, "hydrostatic_bulk_modulus_GPa": 40.6}, "ground_state": {"method": "r²SCAN+U", "program": "dft", "energy_above_hull_meV_per_atom": 9, "band_gap_eV": 1.7, "magnetic_order": "ferromagnetic", "kind_of_order_is_decided_in_this_method": false}, "notes_on_the_results": {"notes": ["With 2% less and more volume (steps of 0.02 in ln V), and the shape and atoms relaxed, in the same magnetic order, the pressure changes by +0.84 and −0.79 GPa, which is a bulk modulus of 40.6 GPa. Each 1% of volume changes a by 0.51%, b by 0.34% and c by 0.31%, and the angles too.", "The r²SCAN+U gap changes by +26 meV when squeezed and by −13 meV when stretched. Those make no single slope, as the bottom of the conduction bands moves to another k-point when squeezed. The squeezed side alone gives a dE/d ln V of −1.30 eV and the stretched side −0.63, and neither counts as a result.", "The least direct gap changes by +24 meV when squeezed and by −17 meV when stretched, so its dE/d ln V is −1.01 eV and its dE/dP is 24.8 meV per GPa.", "The integral of the spin density's size, which is 0.13 μB per atom, changes by −0.16% when squeezed and by +0.26% when stretched, so d ln m/d ln V is 0.11. The net moment doesn't change.", "The remaining notes are on the crystal's structure and ground state.", "The crystal's relaxation began in space group R-3 with 34 atoms in the primitive cell, and didn't keep that symmetry.", "The magnetic order is undecided, since the lowest states are too close to rank with confidence.", "The gap depends on the order: in r²SCAN+U and on the same k-points, another state, with opposed spins and no net moment, has a gap that is 0.07 eV wider."]}, "run_times": {"this_property": ["r²SCAN+U relaxation in a fixed cell, 11 runs (34 atoms, 100 k-points, spin-polarised): from 3.0 min (5 steps) to 11 min (7 steps) on 16 vCPUs, summing to 50 min.", "r²SCAN+U single point with band energies, 3 runs (34 atoms, 100 k-points, spin-polarised): from 62 s (bands at 53 k-points) to 83 s (bands at 54 k-points) on 16 vCPUs (AMD EPYC), summing to 3.5 min.", "Together these used 14 vCPU-hours."]}}